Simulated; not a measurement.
{"formula": "Ba2Cu(PO4)2", "space_group": "C2/m", "property": "relaxed structure and formation energy", "method": {"name": "r²SCAN+U (U = 3 eV on Cu)", "program": "dft", "known_error": "On oxides, oxysalts and halides of mono- and divalent Cu in our tests, each left out of the fit of its elements' energies, it missed measured formation enthalpies by 0.02 eV per atom on average. Its competing phases and elements may have used any of our builds. Put on one zero, their energies agreed within 0.13 meV per atom in nine of ten, but about one magnetic run in fifty ended in another state."}, "notes": ["The hull is built from a list of measured and predicted phases of these elements, in the same method. Most of those were relaxed by a learned potential and then loosely by DFT, which in a few left the potential's cell as it was.", "The energies of the metals with a U, and of O₂, F₂ and Cl₂, each have a shift that is fitted to measured formation enthalpies.", "A label such as O1 counts that element's sites, in the structure's order.", "The formation energy is relative to bcc Ba, Cu's fitted energy, black P (measured enthalpies usually start from red P or else from white P, which lies higher) and O₂'s fitted energy.", "Our list of phases has no other structure of this formula, so none was compared.", "Its gap is called direct or indirect in the zone of the magnetic cell, which is twice as large as the crystal's primitive cell and folds its bands.", "In our tests on ten oxides and oxychlorides of divalent Cu, the gap in r²SCAN with a U missed measured ones by 0.4 eV on average, and was from 1.0 too narrow to 0.4 too wide.", "r²SCAN+U can choose the wrong magnetic order, or give one to a crystal that really has none."], "caution": "Some of these results are doubtful; see the notes after them.", "values": {"formation_energy_eV_per_atom": -2.774, "energy_above_hull_meV_per_atom": 0, "band_gap_eV": 2.46, "gap_is_direct": false, "least_direct_gap_eV": 2.51, "density_g_per_cm3": 4.21, "volume_Å3_per_atom": 16.03, "magnetic_order": "antiferromagnetic", "kind_of_order_is_decided_in_this_method": true, "net_moment_μB_per_formula_unit": 0.0, "dimensions_of_bonding": 3, "is_polar": false, "nearest_neighbours_Å": {"P–O": 1.52, "Cu–O": 1.95, "Ba–O": 2.63}, "neighbours": {"Ba": "9 O at 2.63 to 2.98 Å", "Cu": "4 O at 1.95 Å [CuO₄ square, angles 85 to 95°]", "P": "4 O (1 at 1.52, 1 at 1.54 and 2 at 1.56 Å)", "O1": "1 P at 1.54 Å and 3 Ba (2 at 2.78 and 1 at 2.98 Å)", "O2": "1 P at 1.52 Å and 2 Ba at 2.63 and 2.73 Å", "O3": "1 P at 1.56 Å, 1 Cu at 1.95 Å (P–O–Cu 128°) and 2 Ba at 2.87 and 2.92 Å"}, "shortest_distances_of_other_pairs_Å": {"Ba–Cu": 3.93}, "lowest_mixture_of_other_formulas": [{"formula": "Ba2P2O7", "space_group": "Pnma", "share_of_atoms": 0.846, "formation_energy_eV_per_atom": -3.112, "structure_is_from": "the Materials Project"}, {"formula": "CuO", "space_group": "C2/c", "share_of_atoms": 0.154, "formation_energy_eV_per_atom": -0.813, "structure_is_from": "the Materials Project"}], "energy_above_that_mixture_meV_per_atom": -15}, "structure": {"cell": {"a": 12.198, "b": 5.147, "c": 6.893, "beta": 105.63}, "sites": [["Ba", "4i", 0.326, 0, 0.2856], ["Cu", "2a", 0, 0, 0], ["P", "4i", 0.3671, 0, 0.7987], ["O", "4i", 0.2454, 0, 0.6577], ["O", "4i", 0.4539, 0, 0.6771], ["O", "8j", 0.1217, 0.2563, 0.0623]], "relaxed_in": "r²SCAN+U (U = 3 eV on Cu)", "before_relaxation": {"source": "a calculated one from the Open Quantum Materials Database", "space_group": "P-1", "cell": {"a": 5.08, "b": 6.262, "c": 6.905, "alpha": 74.84, "beta": 88.06, "gamma": 70.22}, "sites": [["Ba", "2i", 0.306, 0.3433, 0.2911], ["Cu", "1a", 0, 0, 0], ["P", "2i", 0.3541, 0.2699, 0.7934], ["O", "2i", 0.1322, 0.259, 0.9567], ["O", "2i", 0.252, 0.52, 0.6476], ["O", "2i", 0.3706, 0.7601, 0.092], ["O", "2i", 0.38, 0.087, 0.6786]]}}, "notes_on_the_results": {"notes": ["DFT reaches this structure both by itself and after a learned potential has taken the relaxation's first steps. No distortion of lower symmetry was looked for, except any that an order of spins or orbitals brings, so the crystal may be unstable against one.", "The crystal's relaxation began in space group P-1 with 13 atoms in the primitive cell, and ended within 0.03 Å of the higher symmetry of space group C2/m.", "Through its 9 O, Ba shares edges with 5 Ba, 1 Cu and 4 P, and corners with 2 Ba, 2 Cu and 1 P. Through its 4 O, Cu shares edges with 2 Ba, and corners with 4 Ba and 4 P. Through its 4 O, P shares edges with 4 Ba, and corners with 1 Ba and 2 Cu.", "The relaxed crystal is itself among the listed phases, one from the Materials Project, and the Materials Project or the COD lists a sample in that entry's space group, which needn't be the relaxed crystal's.", "Occupations of the d shells' natural orbitals, out of 1 for each spin, with U = 3 eV on Cu: Cu, majority 1.00 × 3, 0.99, 0.98 and minority 1.00 × 3, 0.98, 0.33.", "The electrons with a U may settle in several states, and this is the lowest that a search found in this cell."]}, "run_times": {"relaxation_and_ground_state": ["The learned potential PET-MAD, first guess at the structure, which DFT may not use (13 atoms): 15 s on 4 vCPUs (AMD EPYC).", "r²SCAN+U single point, 3 runs (13 atoms): from 8 s (60 k-points, light settings) to 22 s (48 k-points, spin-polarised) on 4 vCPUs (AMD EPYC), summing to 43 s.", "r²SCAN+U single point, 15 runs (spin-polarised): from 7 s (13 atoms, 60 k-points, light settings) to 31 s (26 atoms, 108 k-points) on 16 vCPUs (AMD EPYC), summing to 2.8 min.", "r²SCAN+U search for the lowest filling of the orbitals, 3 runs (spin-polarised, light settings): from 14 s (13 atoms, 18 k-points) to 25 s (26 atoms, 8 k-points) on 4 vCPUs (AMD EPYC), summing to 53 s.", "r²SCAN+U relaxation, 6 runs (spin-polarised): from 11 s (13 atoms, 36 k-points, 2 steps) to 28 s (13 atoms, 210 k-points, 2 steps) on 16 vCPUs (AMD EPYC), summing to 2.1 min.", "r²SCAN+U single point with band energies, 2 runs (26 atoms, 108 k-points, spin-polarised): 47 s (bands at 68 k-points) and 65 s (bands at 113 k-points) on 16 vCPUs (AMD EPYC).", "Together these used 1.9 vCPU-hours."]}}